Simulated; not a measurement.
{"formula": "Ge0.75Ir0.25O2", "space_group": "P4_2/mnm", "property": "random alloy", "of": {"alloy": "Ge1-xIrxO2", "x": 0.25}, "method": {"name": "r²SCAN on a special quasirandom cell of 60 atoms, at 0 K and without the entropy of mixing; the gap is HSE06's without spin–orbit coupling, from that cell's highest filled level to its lowest empty one", "program": "The DFT code (the second only in the runs whose times name it), and icet 4.0 for the arrangement", "known_error": "In our one test on a magnet of a 4d or 5d metal HSE06's gap was about 2 eV wider than the measured one, and in 44 magnetic insulators of 3d metals it missed by 0.7 eV on average."}, "notes": ["The gap is that of one small arrangement, whose outermost levels may lie on a few atoms, so it can differ in a larger cell.", "Without a U, r²SCAN's gap in a compound with moments on an open d shell can be several times too narrow, or missing.", "HSE06 can hold up the moments of an open d shell, and open a false gap in a compound that is really a metal, or make a real gap far too wide.", "Spin–orbit coupling is left out, though it is strong on Ir, and can change or remove the moments, and with them the order and any gap.", "The distances are means over each shared site's 6 nearest atoms.", "Our list of phases has no other structure of this formula, so none was compared."], "values": {"band_gap_eV": 1.34, "mixing_energy_meV_per_atom": 35.6, "interaction_parameter_eV_per_shared_site": 0.57, "formation_energy_eV_per_atom": -1.565, "net_spin_moment_μB_per_atom": 0.05, "mean_sizes_of_spin_moments_in_atomic_spheres_μB": {"Ir": 0.35}, "density_g_per_cm3": 7.69, "volume_Å3_per_atom": 9.69, "volume_above_vegards_law_percent": 0.6, "mean_nearest_neighbour_distances_Å": {"Ge–O": 1.9, "Ir–O": 1.97}}, "structure": {"cell": {"a": 4.435, "c": 2.954}, "sites": [[{"Ge": 0.75, "Ir": 0.25}, "2a", 0, 0, 0], ["O", "4f", 0.306, 0.306, 0]], "relaxed_in": "r²SCAN", "starting_structure": "one between the relaxed GeO2 and IrO2, both begun in the structure of GeO2, which is a measured one from the Crystallography Open Database"}, "ground_state": {"method": "r²SCAN", "program": "dft", "energy_above_hull_meV_per_atom": 36}, "notes_on_the_results": {"notes": ["The mixing energy takes the end members on the cell's own k-points, and would be 35.6 meV per atom with them on their usual meshes. In our tests on small cells of metals, the k-points left errors of up to 4 meV per atom in the mixing energy.", "Neither end member was found to have moments. The cell was first relaxed without spin, and then again from 3 μB on each Ir, all parallel. That ended 2.8 meV per atom lower, and gives the values. No other start was tried, so a lower state may exist. A run without spin in both builds of the DFT code puts its energy on the end members' scale, which shifts it by 0.01 meV per atom.", "Of its spins of over 0.2 μB, 1 of the 5 on Ir ended against the net moment, and 1 of the 5 on Ir had turned over.", "The structure is the supercell's average, in GeO2's symmetry, and the atoms lie up to 0.12 Å from its sites. A learned potential took the relaxation's first steps, and DFT finished it.", "The formation energy is relative to diamond Ge, fcc Ir and O₂ molecules."]}, "run_times": {"this_property": ["r²SCAN single point, 20 runs: from 4 s (6 atoms, 300 k-points, light settings) to 84 s (12 atoms, 160 k-points, spin-polarised, light settings) on 4 vCPUs, summing to 10 min.", "r²SCAN single point, 2 runs: 15 s (12 atoms, 192 k-points, spin-polarised, light settings) and 7.3 min (60 atoms, 180 k-points) on 16 vCPUs (AMD EPYC).", "r²SCAN relaxation (6 atoms, 160 k-points, 5 steps): 5 s on 4 vCPUs (AMD EPYC).", "r²SCAN relaxation, 3 runs: from 24 s (6 atoms, 588 k-points, spin-polarised, 5 steps) to 18 min (60 atoms, 80 k-points, 6 steps) on 16 vCPUs, summing to 19 min.", "r²SCAN single point with band energies, 3 runs (6 atoms): from 1 s (160 k-points, bands at 3 k-points) to 17 s (648 k-points, bands at 312 k-points) on 4 vCPUs, summing to 23 s.", "The learned potential PET-MAD, first guess at the structure, which DFT may not use (6 atoms): 14 s on 4 vCPUs (Intel Xeon).", "The learned potential PET-MAD, relaxations of the shaken end members, with the choice of their supercell (60 atoms): 31 s on 4 vCPUs (Intel Xeon).", "icet and the learned potential PET-MAD, search for a special quasirandom structure, and its relaxation to start DFT from (60 atoms): 40 s on 4 vCPUs (Intel Xeon).", "r²SCAN single point, 2 runs (60 atoms, spin-polarised): 3.9 min (80 k-points) and 17 min (180 k-points) on 16 vCPUs (Intel Xeon).", "r²SCAN single point (60 atoms, 80 k-points): 4.1 min on 4 vCPUs (Intel Xeon).", "r²SCAN relaxation (60 atoms, 80 k-points, spin-polarised, 5 steps): 14 min on 16 vCPUs (Intel Xeon).", "r²SCAN single point with band energies, 2 runs (60 atoms, 180 k-points, spin-polarised): 14 min (bands at 15 k-points) and 26 min (bands at 198 k-points) on 16 vCPUs (Intel Xeon).", "HSE06 single point with band energies (60 atoms, 12 k-points, bands at 2 k-points, spin-polarised): 3.0 min on 32 vCPUs (Intel Xeon).", "Together these used 29 vCPU-hours.", "Its runs, timed or not, include those on its pure end members."]}}